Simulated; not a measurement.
{"material": "amorphous Al₆₉Ba₃₁ oxide", "family": "amorphous high-κ oxides", "design": {"base": "Al", "second": "Ba", "second_percent": 31, "third": null, "third_percent": 0, "fourth": null, "fourth_percent": 0, "nitrogen": 0}, "nominal_atomic_percent": {"Al": 29.42, "Ba": 13.22, "O": 57.36}, "method": "One cell of this glass, which learned potentials quenched from the melt and DFT then relaxed. One cell's values scatter about the glass's. Springs kept the hot anions from pairing. So fast a quench leaves more disorder than a real glass has, and the composition may really crystallise or unmix. VASP then calculated the cells in r²SCAN+rVV10 at one k-point, without spin. A cell counts as relaxed if no force is over 0.15 eV/Å. A learned potential proposes how the ions follow a strain or a field, and directions in which it slides are pinned. That can leave one cell's modulus a fifth too high. The moduli are Voigt's averages, an upper bound. Neighbours are counted within 1.32 times the cation's usual distance to its three nearest anions, and their means are over the cations. The mean bond length averages each kind of bond's median. The formation energy is from the elements' crystals and molecules, whose runs had their own cutoff and k-meshes, with no correction. The electrons' responses are plain r²SCAN's. The spectrum is of independent electrons on a finer mesh, with the empty bands raised by HSE06's shift. Tauc's line is fitted where α is 30,000 to 200,000 per cm, and no gap is given where it ends well below the cells' lowest transitions. The index is at 633 nm, from ε∞ in a finite field, with that spectrum's dispersion.", "check_against_measurements": {"summary": "Against measurements on dense films and bulk glasses of oxides and oxynitrides, this method's mean error, and its root-mean-square error in a change, were: density 1% low and 5% (45 cases); Young's modulus 18% low and 21% (29 cases); index 1% high and 3% (34 cases); dielectric constant κ 3% low and 37% (76 cases); Tauc gap 13% low and 23% (31 cases, and 1 with no value). Over amorphous materials of all sorts, they were 1% high and 2% for 50 bond lengths, and 1% high and 13% for 53 coordination numbers. No formation energy or thermal conductivity was compared.", "properties": {"density": {"bar": "met", "least_change_taken_as_resolved": "12%"}, "Young's modulus": {"bar": "missed, with an error in a change of 21% (23% among films), against a bar of 11% and 64% for predicting no change", "least_change_taken_as_resolved": "26%"}, "refractive index": {"bar": "missed, with an error in a change of 4.1% among films, against a bar of 3.5% and 19% for predicting no change", "least_change_taken_as_resolved": "7%"}, "dielectric constant κ": {"bar": "missed, with an error in a change of 37% (45% among films), against a bar of 15% and 90% for predicting no change", "least_change_taken_as_resolved": "57%"}, "Tauc gap": {"bar": "missed, with an error in a change of 23%, against a bar of 9% and 39% for predicting no change", "least_change_taken_as_resolved": "26%"}, "mean bond length": {"bar": "missed, with an error in a change of 2.7% among films, against a bar of 2% and 22% for predicting no change", "least_change_taken_as_resolved": "4%"}, "mean coordination number": {"bar": "missed, with an error in a change of 13% (15% among films), against a bar of 10% and 69% for predicting no change", "least_change_taken_as_resolved": "17%"}}}, "atoms_in_the_cell": {"Al": 30, "Ba": 14, "O": 59}, "density_g_per_cm3": 4.008, "youngs_modulus_gpa": 74.642, "mean_coordination": 5.091, "mean_bond_length_angstrom": 2.232, "formation_energy_ev_per_atom": -3.254, "static_dielectric_constant": 11.828, "refractive_index": 1.707, "tauc_gap_ev": 5.496, "bulk_modulus_gpa": 65.274, "shear_modulus_gpa": 28.502, "electronic_dielectric_constant": 2.856, "hse06_gap_between_levels_at_gamma_ev": 4.565, "failures": [], "structure_from_the_learned_potential": {"cubic_cell_side_angstrom": 11.508, "positions_angstrom": {"Al": [[5.679, 2.97, 9.028], [2.543, 8.271, 9.523], [9.21, 5.007, 3.507], [6.245, 3.811, 3.516], [5.334, 10.189, 9.851], [6.364, 5.743, 5.299], [0.265, 3.816, 5.423], [4.805, 8.186, 4.68], [7.944, 8.285, 10.461], [3.29, 10.915, 4.761], [4.689, 3.359, 0.55], [8.477, 1.726, 8.971], [0.033, 1.693, 7.94], [10.787, 3.783, 1.161], [0.79, 0.71, 5.636], [0.89, 9.585, 7.123], [4.141, 5.377, 9.888], [6.414, 0.6, 4.317], [3.795, 0.239, 0.348], [10.453, 7.47, 4.462], [5.034, 10.511, 2.805], [1.808, 7.896, 5.104], [2.153, 9.682, 1.732], [0.055, 10.001, 3.865], [10.557, 2.168, 10.778], [6.236, 6.762, 8.267], [10.899, 8.156, 9.34], [6.299, 0.369, 7.452], [11.397, 6.583, 7.049], [4.23, 9.224, 7.381]], "Ba": [[8.489, 9.329, 6.915], [0.027, 7.182, 1.13], [1.726, 1.778, 2.536], [2.779, 5.486, 2.842], [7.781, 8.508, 2.757], [1.118, 4.537, 9.452], [2.858, 0.648, 8.685], [6.953, 0.674, 0.442], [4.894, 7.708, 0.541], [9.021, 4.675, 7.391], [11.213, 10.745, 11.228], [3.558, 3.336, 6.281], [7.705, 4.79, 11.33], [9.453, 1.779, 3.969]], "O": [[4.724, 0.256, 10.365], [3.343, 7.243, 4.693], [11.05, 1.997, 1.031], [2.474, 8.021, 1.372], [4.02, 9.054, 10.07], [0.655, 4.724, 1.547], [5.291, 10.481, 8.052], [10.393, 3.931, 10.917], [2.525, 9.442, 7.993], [9.915, 2.313, 8.179], [10.189, 4.16, 4.678], [0.239, 1.339, 9.783], [0.918, 8.533, 10.168], [5.263, 1.745, 7.777], [4.236, 4.003, 8.795], [2.516, 0.775, 5.485], [3.781, 1.894, 0.973], [9.285, 4.023, 2.059], [4.722, 0.264, 4.091], [5.729, 6.085, 9.822], [9.699, 8.647, 10.527], [11.347, 2.142, 5.968], [2.208, 11.023, 0.506], [4.149, 9.607, 5.647], [9.988, 6.967, 6.058], [10.901, 6.508, 8.746], [6.664, 5.567, 7.002], [2.98, 10.405, 3.11], [5.204, 8.8, 3.091], [6.816, 9.666, 10.602], [0.626, 7.293, 3.984], [0.403, 9.738, 2.169], [7.638, 7.321, 0.401], [4.881, 10.64, 1.117], [0.019, 0.224, 4.125], [6.364, 7.441, 4.947], [5.733, 3.928, 1.865], [7.552, 4.941, 4.137], [1.663, 3.674, 4.397], [7.438, 3.162, 8.823], [6.854, 2.237, 3.943], [1.332, 9.696, 5.224], [10.063, 9.205, 4.337], [5.005, 7.731, 7.516], [7.707, 0.27, 8.451], [6.885, 11.063, 2.963], [1.561, 2.585, 7.881], [2.853, 6.543, 9.556], [6.969, 0.065, 5.861], [1.18, 7.709, 6.732], [10.872, 9.213, 7.942], [9.014, 1.377, 10.636], [0.378, 4.941, 6.76], [0.53, 11.458, 7.219], [5.811, 2.872, 10.809], [3.796, 4.786, 0.032], [7.707, 7.623, 8.805], [5.114, 4.658, 4.601], [9.592, 6.668, 3.176]]}}, "structure_relaxed_by_dft": {"cubic_cell_side_angstrom": 11.506, "positions_angstrom": {"Al": [[5.661, 2.954, 9.037], [2.529, 8.265, 9.536], [9.209, 5.018, 3.48], [6.291, 3.797, 3.548], [5.307, 10.179, 9.857], [6.35, 5.764, 5.295], [0.259, 3.796, 5.406], [4.81, 8.209, 4.685], [7.924, 8.285, 10.459], [3.325, 10.949, 4.764], [4.731, 3.351, 0.577], [8.464, 1.735, 8.988], [0.02, 1.685, 7.931], [10.792, 3.812, 1.151], [0.788, 0.722, 5.638], [0.874, 9.567, 7.118], [4.136, 5.371, 9.93], [6.46, 0.606, 4.364], [3.794, 0.257, 0.347], [10.459, 7.455, 4.442], [5.079, 10.549, 2.811], [1.805, 7.879, 5.11], [2.157, 9.708, 1.751], [0.061, 10.001, 3.876], [10.573, 2.185, 10.777], [6.22, 6.757, 8.266], [10.867, 8.153, 9.335], [6.279, 0.349, 7.48], [11.364, 6.567, 7.045], [4.206, 9.213, 7.379]], "Ba": [[8.459, 9.281, 6.874], [0.055, 7.203, 1.115], [1.744, 1.776, 2.536], [2.774, 5.48, 2.846], [7.79, 8.509, 2.744], [1.098, 4.531, 9.405], [2.852, 0.655, 8.658], [6.963, 0.642, 0.391], [4.893, 7.704, 0.561], [8.974, 4.555, 7.198], [11.232, 10.749, 11.205], [3.555, 3.387, 6.3], [7.72, 4.782, 11.269], [9.506, 1.773, 3.747]], "O": [[4.714, 0.26, 10.358], [3.353, 7.252, 4.697], [11.034, 2.016, 1.053], [2.479, 8.042, 1.394], [3.992, 9.055, 10.099], [0.663, 4.741, 1.554], [5.263, 10.466, 8.063], [10.423, 3.944, 10.905], [2.506, 9.427, 7.997], [9.909, 2.302, 8.203], [10.207, 4.136, 4.608], [0.264, 1.359, 9.788], [0.896, 8.53, 10.163], [5.247, 1.744, 7.768], [4.2, 3.978, 8.852], [2.521, 0.779, 5.508], [3.77, 1.913, 0.97], [9.271, 4.04, 2.023], [4.764, 0.287, 4.102], [5.722, 6.077, 9.821], [9.679, 8.653, 10.533], [11.313, 2.137, 5.963], [2.207, 11.037, 0.515], [4.145, 9.624, 5.651], [9.969, 6.939, 6.03], [10.879, 6.505, 8.74], [6.634, 5.561, 7.0], [2.978, 10.451, 3.12], [5.219, 8.839, 3.104], [6.787, 9.657, 10.614], [0.637, 7.26, 3.982], [0.402, 9.748, 2.173], [7.618, 7.316, 0.402], [4.889, 10.675, 1.129], [0.036, 0.226, 4.122], [6.375, 7.464, 4.948], [5.814, 3.837, 1.887], [7.571, 4.964, 4.161], [1.678, 3.647, 4.404], [7.421, 3.165, 8.811], [6.926, 2.254, 4.066], [1.304, 9.667, 5.234], [10.068, 9.19, 4.328], [4.98, 7.717, 7.513], [7.655, 0.283, 8.526], [6.931, 11.104, 2.966], [1.548, 2.585, 7.847], [2.843, 6.534, 9.601], [6.956, 11.503, 5.903], [1.167, 7.68, 6.734], [10.849, 9.204, 7.929], [9.027, 1.405, 10.65], [0.342, 4.923, 6.743], [0.519, 11.452, 7.217], [5.824, 2.854, 10.811], [3.868, 4.817, 0.105], [7.681, 7.634, 8.801], [5.121, 4.667, 4.574], [9.6, 6.672, 3.142]]}}, "run_times": ["melt and quench on the learned potential PET-MAD-S 1.6 (with VASP's single points, to correct its pressure), 6 runs (101 to 103 atoms): 4,924 to 9,856 s each on 4 vCPUs (AMD EPYC).", "r²SCAN+rVV10 relaxation in VASP, 6 runs (101 to 103 atoms): 265 to 684 s each on 16 vCPUs (AMD EPYC, Intel Xeon).", "r²SCAN response to a field in VASP, 4 runs (101 to 103 atoms): 954 to 1,617 s each on 16 vCPUs (AMD EPYC, Intel Xeon).", "r²SCAN+rVV10 force constants in VASP, 4 runs (101 to 103 atoms): 597 to 653 s each on 16 vCPUs (AMD EPYC, Intel Xeon).", "r²SCAN+rVV10 elastic constants in VASP, 6 runs (101 to 103 atoms): 784 to 1,242 s each on 16 vCPUs (AMD EPYC, Intel Xeon).", "HSE06 levels in VASP, 4 runs (101 to 103 atoms): 160 to 238 s each on 16 vCPUs (AMD EPYC, Intel Xeon).", "r²SCAN optical spectrum in VASP, 4 runs (101 to 103 atoms): 512 to 1,064 s each on 16 vCPUs (AMD EPYC)."]}